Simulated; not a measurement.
{"formula": "LiNp2MoO8", "space_group": "Cmmm", "property": "effective masses", "method": {"name": "r²SCAN without spin–orbit coupling or phonons, as the bare bands' conductivity masses, averaged over each edge's carriers at 300 K", "program": "The DFT code and BoltzTraP2 26.3.1"}, "notes": ["A carrier's mass is the harmonic mean over directions.", "The distance to the next band is the least at one k-point, among the states within 0.1 eV of the edge.", "The masses are averaged over magnetic domains.", "The moments are held in their order, which a real crystal may have lost at 300 K. Another order, even of nearly the same energy, can halve or double a heavy mass.", "In reality an actinide's 5f bands are much changed by spin–orbit coupling and by correlation, which are left out, so the figures for any edge that is made of them are only a rough guide.", "The remaining notes are on the crystal's structure and ground state.", "A partly filled 5f shell has several states in r²SCAN, and a calculation can end in one that is up to 0.1 eV per atom above the lowest, with another gap and another ranking of the magnetic orders.", "The ground state's moments on neptunium are the spins alone, without the orbital moments that spin–orbit coupling brings. The real moments on neptunium, and their order, may be quite different, or they may vanish.", "r²SCAN puts the filled 5f levels of neptunium too high and the empty ones too low, so the real gap may be much wider than r²SCAN's, as it was by 1.5 to 2 eV in our tests of three dioxides.", "The ground state's two gaps alone don't show whether spin–orbit coupling has inverted the bands.", "With spin–orbit coupling a gap in r²SCAN is usually too narrow, unless the bands are inverted, so it needn't be nearer the real one than the gap without.", "r²SCAN can choose the wrong magnetic order, or give one to a crystal that really has none."], "caution": "Some of these results are doubtful; see the notes after them.", "values": {"electron_mass_mₑ": 1.5, "electron_masses_by_direction_mₑ": {"along a": 1.1, "along c": 1.4, "along b": 2.6}, "electron_density_of_states_mass_mₑ": 1.4, "effective_density_of_conduction_states_at_300_K_per_cm3": 4.1e+19, "distance_to_the_next_conduction_band_of_its_spin_eV": 0.69, "hole_mass_mₑ": 9.1, "hole_masses_by_direction_mₑ": {"along b": 5.1, "along c": 8.8, "along a": 49}, "hole_density_of_states_mass_mₑ": 10, "effective_density_of_valence_states_at_300_K_per_cm3": 8.3e+20, "distance_to_the_next_valence_band_of_its_spin_eV": 0.0}, "structure": {"cell": {"a": 6.954, "b": 6.692, "c": 6.878}, "sites": [["Li", "2a", 0, 0, 0], ["Np", "4l", 0, 0.5, 0.2459], ["Mo", "2d", 0, 0, 0.5], ["O", "4i", 0, 0.3074, 0], ["O", "4j", 0, 0.2949, 0.5], ["O", "8o", 0.1859, 0, 0.2988]], "relaxed_in": "r²SCAN", "starting_structure": "a calculated one from the Alexandria database"}, "ground_state": {"method": "r²SCAN", "program": "dft", "energy_above_hull_meV_per_atom": 159, "magnetic_order": "antiferromagnetic"}, "notes_on_the_results": {"notes": ["Spin–orbit coupling, which is left out, takes much of r²SCAN's gap, so the real masses may be far from these, and even several times lighter.", "HSE06 puts a band edge in another valley, so the masses may differ from these.", "The gap of these bands, 0.22 eV, is well under HSE06's, 1.16, so their edges may be other states than the real ones, or have other shapes.", "The magnetic cell is twice as large as the crystal's primitive cell. That folds the bands, so the next band can be the same one, brought from another wavevector.", "The interpolation failed our checks on a uniform k-mesh of 180 points, so these masses are from one of 432, with any finer points near the band edges."], "on_the_method": {"known_error": "We have no test on magnets or on bands as narrow as its holes', whose masses depend strongly on the functional, and whose real carriers often hop as small polarons."}}, "run_times": {"this_property": ["r²SCAN single point with band energies, 14 runs (24 atoms, 128 k-points, spin-polarised): from 2.9 min (bands at 220 k-points) to 11 min (bands at 400 k-points) on 16 vCPUs, summing to 87 min.", "BoltzTraP2, band interpolation and Boltzmann transport (24 atoms, 12 bands, 470 irreducible k-points): 10 s on 4 vCPUs (AMD EPYC).", "BoltzTraP2, band interpolation and Boltzmann transport (24 atoms, 12 bands, 1,742 irreducible k-points): 44 s on 32 vCPUs (AMD EPYC).", "Together these used 24 vCPU-hours."]}}